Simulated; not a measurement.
{"formula": "C17H13F5N2O2", "space_group": "P-1", "property": "Bader charges", "method": {"name": "r²SCAN+rVV10, with Bader's analysis of the density", "program": "our DFT code", "known_error": "In our tests on over 100 crystals, our DFT code's and VASP's mean charges of an element differed by 0.01 e in the median, and by about 0.3 e at most, in perchlorates, where our DFT code's match a calculation with all the electrons."}, "notes": ["Sites are numbered by element in the order of the structure's list, and are given only where an element's atoms differ by 0.05 e or more.", "A Bader charge is not an oxidation state: in a salt it's usually smaller, and in an alloy it also counts how the atoms share the space.", "Our own script averages the atoms' charges, and gives any maximum of the density on a bond between two like atoms of a non-metal or metalloid to those atoms.", "The remaining notes are on the crystal's structure and ground state.", "In a crystal of molecules, the gap in r²SCAN+rVV10 was typically 35 to 45% narrower than by G₀W₀ in our tests."], "structure": {"cell": {"a": 6.079, "b": 7.12, "c": 16.981, "alpha": 85.08, "beta": 81.52, "gamma": 86.39}, "sites": [["C", "2i", 0.0007, 0.3802, 0.1326], ["C", "2i", 0.0042, 0.8647, 0.0974], ["C", "2i", 0.0338, 0.7728, 0.3837], ["C", "2i", 0.0427, 0.333, 0.2709], ["C", "2i", 0.0592, 0.827, 0.2358], ["C", "2i", 0.0791, 0.1256, 0.8225], ["C", "2i", 0.0864, 0.6065, 0.7879], ["C", "2i", 0.1166, 0.1789, 0.541], ["C", "2i", 0.2165, 0.3066, 0.113], ["C", "2i", 0.2258, 0.8069, 0.0743], ["C", "2i", 0.2608, 0.2595, 0.2535], ["C", "2i", 0.2814, 0.7675, 0.2134], ["C", "2i", 0.329, 0.2889, 0.5266], ["C", "2i", 0.3427, 0.2471, 0.1729], ["C", "2i", 0.362, 0.7579, 0.1327], ["C", "2i", 0.4004, 0.1918, 0.3172], ["C", "2i", 0.4786, 0.2381, 0.4506], ["H", "2i", 0.0217, 0.2123, 0.4915], ["H", "2i", 0.1056, 0.0991, 0.9471], ["H", "2i", 0.1882, 0.0785, 0.6787], ["H", "2i", 0.1609, 0.0276, 0.5442], ["H", "2i", 0.2512, 0.0809, 0.804], ["H", "2i", 0.2837, 0.4402, 0.5221], ["H", "2i", 0.2914, 0.7984, 0.0118], ["H", "2i", 0.2933, 0.425, 0.3778], ["H", "2i", 0.3892, 0.733, 0.2582], ["H", "2i", 0.4246, 0.2607, 0.5765], ["H", "2i", 0.3612, 0.6978, 0.5531], ["H", "2i", 0.4881, 0.914, 0.5496], ["H", "2i", 0.5345, 0.7114, 0.1155], ["O", "2i", 0.2043, 0.6702, 0.3861], ["O", "2i", 0.4749, 0.9517, 0.6893], ["N", "2i", 0.0375, 0.1517, 0.6846], ["N", "2i", 0.3748, 0.2954, 0.3803], ["F", "2i", 0.0543, 0.6542, 0.6534], ["F", "2i", 0.1213, 0.5623, 0.9242], ["F", "2i", 0.2926, 0.5336, 0.7683], ["F", "2i", 0.3033, 0.2974, 0.0367], ["F", "2i", 0.449, 0.8168, 0.8501]], "relaxed_in": "r²SCAN+rVV10", "starting_structure": "a measured one from the Crystallography Open Database"}, "values": {"mean_charges_e": {"C": 0.41, "H": 0.12, "O": -1.25, "N": -1.33, "F": -0.67}, "charges_of_unlike_sites_e": {"C1": 0.67, "C2": -0.04, "C3": 1.51, "C4": 0.58, "C5": 0.34, "C6": -0.04, "C7": 0.65, "C8": 0.0, "C9": 0.66, "C10": -0.04, "C11": 0.08, "C12": -0.01, "C13": 0.02, "C14": 0.63, "C15": -0.04, "C16": 1.59, "C17": 0.38, "H1": 0.04, "H2": 0.06, "H3": 0.49, "H4": 0.02, "H5": 0.1, "H6": 0.02, "H7": 0.06, "H8": 0.51, "H9": 0.11, "H10": 0.06, "H11": 0.04, "H12": 0.04, "H13": 0.06}, "mean_basin_volumes_Å3": {"C": 8.7, "H": 5.6, "O": 17.3, "N": 13.6, "F": 14.9}}, "ground_state": {"method": "r²SCAN+rVV10", "program": "our DFT code", "energy_above_hull_meV_per_atom": 311, "magnetic_order": "none"}, "notes_on_the_results": {"notes": ["The remaining notes are on the crystal's structure and ground state.", "Its volume ends 9% smaller than in the measured structure from which it began. The calculation leaves out thermal and zero-point expansion."]}, "run_times": {"this_property": ["Our DFT code, r²SCAN+rVV10 single point with Bader charges (78 atoms, 60 k-points): 50 s on 16 vCPUs (Intel Xeon)."]}}